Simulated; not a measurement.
{"formula": "BaYPd2Ga2", "space_group": "P-3m1", "property": "Bader charges", "method": {"name": "r²SCAN, with Bader's analysis of the density", "program": "our DFT code", "known_error": "In our tests on over 100 crystals, our DFT code's and VASP's mean charges of an element differed by 0.01 e in the median, and by about 0.3 e at most, in perchlorates, where our DFT code's match a calculation with all the electrons."}, "notes": ["A Bader charge is not an oxidation state: in a salt it's usually smaller, and in an alloy it also counts how the atoms share the space.", "Our own script averages the atoms' charges, and gives any maximum of the density on a bond between two like atoms of a non-metal or metalloid to those atoms.", "Electrons between the atoms, as in an electride, count as an atom's unless the density has a maximum there."], "values": {"mean_charges_e": {"Ba": 1.25, "Y": 1.7, "Pd": -1.2, "Ga": -0.27}, "mean_basin_volumes_Å3": {"Ba": 29.1, "Y": 15.0, "Pd": 26.9, "Ga": 21.6}}, "structure": {"cell": {"a": 4.51, "c": 8.012}, "sites": [["Ba", "1a", 0, 0, 0], ["Y", "1b", 0, 0, 0.5], ["Pd", "2d", "1/3", "2/3", 0.3098], ["Ga", "2d", "1/3", "2/3", 0.6971]], "relaxed_in": "r²SCAN", "starting_structure": "a calculated one from the Alexandria database"}, "ground_state": {"method": "r²SCAN", "program": "our DFT code", "energy_above_hull_meV_per_atom": 35, "magnetic_order": "none"}, "run_times": {"this_property": ["Our DFT code, r²SCAN single point with Bader charges (6 atoms, 847 k-points): 21 s on 4 vCPUs (AMD EPYC)."]}}